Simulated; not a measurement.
{"formula": "TiFe2B2", "space_group": "I4/mmm", "property": "magnetic ground state among collinear orders", "method": {"name": "r²SCAN", "program": "dft", "known_error": "On metals of V to Ni other than oxides and halides in our tests, it told rightly whether a magnet has a net moment or is an antiferromagnet in 82 of 96, made strong magnets' net moments 14% too large on average, and gave moments to 13 of 22 that have no magnetic order. Its competing phases and elements may have used any of our builds. Put on one zero, their energies agreed within 0.13 meV per atom in nine of ten, but about one magnetic run in fifty ended in another state."}, "notes": ["The moments are spins alone, and a site's is that within a sphere whose radius is about 0.4 of its atom's shortest bond.", "The polarisation is averaged over about 0.1 eV.", "Moments that are too large can reverse the polarisation's sign, as they do in iron.", "r²SCAN puts the magnetic metals Cr, Fe and Co too low in energy beside many of their compounds, so one that has been made can seem unstable, most of all where that element is among its competing phases.", "In our tests r²SCAN made most magnetic metals' net moments too large, a few by over half. A weak moment can be several times too large, and even a large one may not be real."], "caution": "Some of these results are doubtful; see the notes after them.", "structure": {"cell": {"a": 3.285, "c": 9.018}, "sites": [["Ti", "2a", 0, 0, 0], ["Fe", "4d", 0, 0.5, 0.25], ["B", "4e", 0, 0, 0.4053]], "relaxed_in": "r²SCAN", "starting_structure": "a guess, made by putting other elements into a known structure and scaling its cell"}, "values": {"magnetic_order": "ferromagnetic", "kind_of_order_is_decided_in_this_method": true, "net_moment_μB_per_formula_unit": 3.89, "magnetisation_T": 0.93, "site_moments_μB": {"Ti": -0.05, "Fe": 2.02, "B": -0.05}, "spin_polarisation_at_fermi_level_percent": 14, "list_of_orders": [{"order": "parallel spins", "energy_meV_per_magnetic_atom": 0}, {"order": "spins opposed in none of the Fe–Fe pairs at 2.32 Å and half at 4.51 Å", "energy_meV_per_magnetic_atom": 6.7}, {"order": "spins opposed in none of the Fe–Fe pairs at 2.32 Å and all at 4.51 Å", "energy_meV_per_magnetic_atom": 16.9}, {"order": "spins opposed in 1/4 of the Fe–Fe pairs at 2.32 Å and none at 4.51 Å", "energy_meV_per_magnetic_atom": 138}, {"order": "spins opposed in all of the Fe–Fe pairs at 2.32 Å and none at 4.51 Å", "energy_meV_per_magnetic_atom": 466}]}, "ground_state": {"method": "r²SCAN", "program": "dft", "energy_above_hull_meV_per_atom": 161}, "notes_on_the_results": {"notes": ["By their coarse meshes of k-points, the list's energies can be several meV off.", "This is the lowest state found from 21 collinear starts. The list's distances and energies, per Fe, are from rougher runs with fewer k-points, on the structure relaxed from parallel spins. With the two compared states relaxed and with the full k-points, the best other state of short period (spins opposed in none of the pairs at 2.32 Å and all at 4.51 Å) lies 14.3 meV per Fe higher. An order that turns over less often, as with two layers up and two down, or unevenly, as with one spin in four, lies closer to parallel spins, at +6.4 meV per Fe with the full k-points, but isn't counted as the best other state. The list leaves out further states, from +197 up."]}}